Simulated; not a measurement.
{"formula": "LaPt2Si2", "space_group": "P4/nmm", "property": "electron–phonon coupling and superconductivity", "method": {"name": "An attempt at harmonic phonons and their coupling to the electrons by linear response in PBEsol, with spin–orbit coupling, and then at the isotropic Eliashberg equations, with an assumed μ* of 0.13, the conventional value (arXiv:cond-mat/9604124), which we take at the phonons' root mean square energy", "program": "dft"}, "notes": ["The second relaxation has no spin–orbit coupling.", "It's in PBEsol since we don't run r²SCAN's linear response with spin–orbit coupling."], "caution": "Some of these results are doubtful; see the notes after them.", "structure": {"origin_choice": 2, "cell": {"a": 4.311, "c": 9.848}, "sites": [["La", "2c", 0.25, 0.25, 0.2565], ["Pt", "2a", 0.75, 0.25, 0], ["Pt", "2c", 0.25, 0.25, 0.6198], ["Si", "2b", 0.75, 0.25, 0.5], ["Si", "2c", 0.25, 0.25, 0.8718]], "relaxed_in": "r²SCAN", "starting_structure": "a calculated one from the Materials Project"}, "values": {"electron_phonon_coupling_lambda": null, "superconducting_temperature_K": null}, "measured": ["The measured superconducting critical temperature is 1.77 K, with a charge-density wave that sets in at 122 K (quoted by Landaeta et al., arXiv:2204.07740, 2022)."], "ground_state": {"method": "r²SCAN", "program": "dft", "energy_above_hull_meV_per_atom": 0, "magnetic_order": "none"}, "notes_on_the_results": {"notes": ["No value is given. Its phonons are real at the calculated wavevectors but come out imaginary between them, as they do in a crystal that is nearly unstable, or on a mesh that is too coarse. There were 2 runs, in which the phonons' mesh, the k-points and the Fermi surface's mesh stood for supercells of the following widths. At 12, 36 and 97 Å, a calculated phonon was imaginary, at 0.7i meV. At 16, 31 and 93 Å, some phonons came out imaginary between the calculated wavevectors, and λ was 1.49. No larger mesh was tried, by our limits on a calculation's memory and time.", "The run's numbers follow all the same. They may be far off.", "The DFT code relaxed the crystal again in PBEsol, where its volume is 2.2% smaller. Linear response gave its harmonic phonons and their coupling to the electrons, with spin–orbit coupling, on a mesh that stands for a supercell 16 Å wide. The electrons' smearing of 0.4 eV, with which the phonons were calculated, can hide a weak charge-density wave. For the sums over the Fermi surface, the phonons and their coupling were interpolated onto a much denser mesh.", "Coupling: λ = 1.49, with 0.59 states per eV per atom at PBEsol's Fermi level. The density of states is averaged over much less than 0.1 eV, and a mean over that range differs from it. The phonons that couple have a logarithmic mean of 4.5 meV and a root mean square of 13.0 meV, so λ⟨ω²⟩ = 249 meV². That product goes inversely as the mass of the atoms that move, so it weighs light atoms most, and compares the strength of scattering only between crystals of like masses. The highest phonon is 43.9 meV.", "Phonons under 3.8 meV give half of λ. Phonons this soft may be real, or too soft. In our test, r²SCAN gave Cd such phonons, and over twice its measured λ. By wavevector, the 24% of the zone that couples most strongly gives half. The three lowest of the 30 branches give 68%. By the atoms that move, La gives 0.11, Pt gives 1.18 and Si gives 0.20.", "Transition: the isotropic Eliashberg equations give 5.6 K with an assumed repulsion of μ* = 0.13 at the phonons' root mean square energy, 6.7 K with 0.10 and 4.7 K with 0.16. McMillan's formula gives 5.4 K, and Allen and Dynes's 6.0 K.", "The anisotropic equations, which let the gap vary over the Fermi surface as it can in a clean crystal, and follow the density of states away from the Fermi level, give 6.4 K. At a quarter of that temperature, the middle 90% of the states at the Fermi level have gaps of 0.69 to 1.72 meV, a spread of 97% of their mean.", "The coupling makes the electrons 1 + λ = 2.49 times as heavy, and with that their heat capacity over the temperature is γ = 17.35 mJ/(mol K²) per formula unit. The bands alone give a plasma energy of E = 4.1 eV and a Fermi speed of v = 0.44 × 10⁶ m/s, in the mean over directions. Without defects, the London penetration depth is then ħc√(1 + λ)/E = 77 nm. Mitrović's fit gives a superconducting gap of Δ = 1.05 meV for the isotropic transition, and so a coherence length of ħv/(πΔ(1 + λ)) = 35 nm.", "With an eighth of the points on the mesh for the Fermi surface, λ comes out 6% lower, and the transition 0.1 K lower. That is usually mostly the coarser mesh's own error, and no error bar. The full mesh's density of states is within 3% of the converged one. These numbers are from the run at 16, 31 and 93 Å. At q = (0, 0, 0.5), q = (0.5, 0, 0.5) and q = (0.5, 0.5, 0.5) in the reciprocal axes of the cell that is given, where a distortion would double the primitive cell, the phonons are merely interpolated, so an instability there could be missed. The usual correction of the interpolated phonons, from a finer mesh of k-points, couldn't be had, so they are interpolated plainly, which can put λ a fifth or more off.", "Its λ is over 1.3, and one so large is often overstated. In our test, three compounds with one got about two to three times the λ that measurements give."], "on_the_method": {"known_error": "In our tests on 11 heavy superconductors it gave 0.4 to 3.4 times the measured transition temperatures, and typically 0.8 times. Those runs had passed the checks that this one failed."}}, "run_times": {"this_property": ["PBEsol single point, 2 runs (10 atoms): 6 s (64 k-points) and 11 s (486 k-points) on 4 vCPUs (AMD EPYC).", "PBEsol relaxation (10 atoms, 196 k-points, 6 steps): 14 s on 4 vCPUs (AMD EPYC).", "PBEsol+SOC DFPT electron–phonon coupling with its ground state, Boltzmann resistivity and Eliashberg equations, completed despite an imaginary phonon (10 atoms, 216 k-points, 8-point q-mesh, 4,096-point fine k- and q-mesh): 2.1 h on 60 vCPUs (Intel Xeon).", "PBEsol+SOC DFPT electron–phonon coupling with its ground state, Boltzmann resistivity and Eliashberg equations (10 atoms, 128 k-points, 16-point q-mesh, 3,456-point fine k- and q-mesh): 48 min on 60 vCPUs (Intel Xeon).", "Together these used 171 vCPU-hours."]}}